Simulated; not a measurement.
{"formula": "Sr3Ca2Bi4", "space_group": "P2_1/c", "property": "effective masses", "method": {"name": "r²SCAN+rVV10 without spin–orbit coupling or phonons, as the bare bands' conductivity masses, averaged over each edge's carriers at 300 K", "program": "The DFT code and BoltzTraP2 26.3.1"}, "notes": ["A carrier's mass is the harmonic mean over directions.", "The distance to the next band is the least at one k-point, among the states within 0.1 eV of the edge.", "Spin–orbit coupling on its heavy atoms can change the masses markedly.", "Coordinates of k are in the reciprocal axes of the conventional cell.", "The remaining notes are on the crystal's structure and ground state.", "The ground state's two gaps alone don't show whether spin–orbit coupling has inverted the bands.", "Without spin–orbit coupling, the gap in r²SCAN+rVV10 of a compound of Pb, Bi or Po can be far wider than the real one, as it is in PbTe and Bi₂Te₃."], "caution": "Some of these results are doubtful; see the notes after them.", "values": {"electron_mass_mₑ": 0.64, "electron_masses_by_direction_mₑ": {"along b": 0.32, "at 9° from c": 0.73, "at 9° from the normal to the bc plane": 6.7}, "electron_density_of_states_mass_mₑ": 2.6, "effective_density_of_conduction_states_at_300_K_per_cm3": 1.1e+20, "conduction_bottom_at": "near k = (0.04, 0.41, −0.02)", "distance_to_the_next_conduction_band_eV": 0.0, "hole_mass_mₑ": 0.59, "hole_masses_by_direction_mₑ": {"at 10° from a": 0.31, "at 10° from the normal to the ab plane": 0.92, "along b": 1.3}, "hole_density_of_states_mass_mₑ": 1.0, "effective_density_of_valence_states_at_300_K_per_cm3": 2.5e+19, "valence_top_at": "near k = (0, 0, 0.36)", "distance_to_the_next_valence_band_eV": 0.0}, "structure": {"cell": {"a": 9.176, "b": 8.692, "c": 8.51, "beta": 112.67}, "sites": [["Sr", "2a", 0, 0, 0], ["Sr", "4e", 0.3253, 0.1899, 0.4507], ["Ca", "4e", 0.2774, 0.6481, 0.2765], ["Bi", "4e", 0.0093, 0.1283, 0.6248], ["Bi", "4e", 0.407, 0.5456, 0.6783]], "relaxed_in": "r²SCAN+rVV10", "starting_structure": "a guess, made by putting other elements into another crystal's structure, and relaxing or resizing it with learned potentials"}, "ground_state": {"method": "r²SCAN+rVV10", "program": "dft", "energy_above_hull_meV_per_atom": 5, "magnetic_order": "none"}, "notes_on_the_results": {"notes": ["Spin–orbit coupling may invert these bands, which would make these masses false.", "The gap of these bands, 0.13 eV, is well under HSE06's with spin–orbit coupling, 0.23, so their edges may be other states than the real ones, or have other shapes."], "on_the_method": {"known_error": "These bands' gap is far from HSE06's, which our tests don't cover, and a light band's mass can then be off by a factor of two or more."}}, "run_times": {"this_property": ["r²SCAN+rVV10 single point with band energies, 7 runs (18 atoms, 40 k-points): from 10 s (bands at 2 k-points) to 61 s (bands at 320 k-points) on 16 vCPUs, summing to 4.4 min.", "BoltzTraP2, band interpolation and Boltzmann transport (18 atoms, 4 bands, 718 irreducible k-points): 10 s on 4 vCPUs (Intel Xeon).", "Together these used 71 vCPU-minutes."]}}